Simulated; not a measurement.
{"series": "Scattering at IrAl(110), with one point defect in a cell", "what_changes": "the defect", "about": "These values are gathered from the members' own records, and the series may have further members that aren't given here. A pair of members is compared in the methods that have both. The methods disagree on it if two put it in opposite orders, each by more than any stated margin, and it's otherwise too close to tell if one is within that margin. Signs are counted likewise. A percentage is null where the mean size is within the margin. Agreement between methods doesn't show that they're right.", "quantities": [{"quantity": "drift_lost", "methods_and_checks": ["Plane-wave PAW DFT in the DFT code gave the probabilities with which the face reflects each Bloch state at the Fermi level of a half-infinite crystal into each other one. Boltzmann's equation then gave what that costs a current along the face, with the crystal's own band velocities and one mean free path for all states. Nothing is fitted. Structures were relaxed in r²SCAN (with rVV10 under a sheet), in cells about 1 nm wide, but for steps and ordered layers. A learned potential first relaxed any defects and roughness, and annealed or melted any cover that was laid at random, which may have ordered. All methods share those structures. Faces and their endings were chosen by their geometry, and not by their energies. drift_lost is 0 for a face that keeps every electron's velocity along it, and 1 for a diffuse one, and it passes 1 where electrons are turned back. One minus it is the specularity that gives a thick film the same resistivity under Fuchs' boundary condition on this crystal's own Fermi surface. That isn't the one that the free-electron formula would fit, nor the share that keeps its wavevector. The added resistivity times the thickness is for one such face on a film that is much thicker than the mean free path, and doesn't depend on that path. Both are means over the current's directions in the face, unless one is named. A point defect's cross-section is the rise in drift_lost over the flat bare face's, times the area for each defect. The atoms are frozen. Left out are roughness on scales beyond the cell, any conduction by surface states or by a covering layer itself, collisions while an electron lingers at the face, and a thin film's own quantised bands. This method missed its lab check. The main method differed from 14 measured rises in resistivity of thin single-crystal films, of 6 elemental metals, by a factor of 1.8 on average (all too low), with a guessed roughness or cover and the other face diffuse. In the one magnet it was over fourfold too low. It differed from 12 measured effects of covering or roughening a face by a factor of 2.0 on average, and on differences between one metal's covers did hardly better than predicting none. Nearly all of those measurements are from one laboratory. No compound has a firm check. Earlier calculations of scattering at faces missed too. For adsorbates in eight small cells, a cutoff of 570 eV, a thicker slab and a denser self-consistent mesh each moved drift_lost by at most 1.5%, four times the summed k-points by at most 3% (but one bare face's by 7%), and a deeper and finer relaxation by at most 6%. Cells 1.5 times as wide moved it by at most 3% for four rough faces and by +13% for an oxidised one, and raised four lone adsorbates' cross-sections by 0 to 23%. A smearing of 0.2 eV can itself change a face's reflections. Quantum wave packets, in tight-binding models fitted to DFT, were run on wide unrelaxed films 4 to 10 nm thick, with a lifetime of 15 fs. Their rise over the bulk's resistivity was the following multiple of this model's for the same finite film: 1.07 to 1.4 for rough Cu(111) and Cu(100), 1.4 to 1.6 for rough Rh(111), 1.6 to 2.4 for rough Mo(100), 0.8 to 0.9 for flat Cu(111), 1.2 to 1.3 for flat Rh(111), and 1.6 to 1.9 for flat Mo(100). On flat Cu(100) they gave a rise of 2 to 4%, where this model gives under 0.5%."], "members": [{"member": "flat and bare", "r²SCAN": 0.248, "PBEsol": 0.233, "LAK": 0.285, "PBEsol+SOC": 0.193}, {"member": "one adsorbed Al in the cell", "note": "It has one in each 101 Å². Its own record has a doubt.", "r²SCAN": 0.3, "PBEsol": 0.302, "LAK": 0.318, "PBEsol+SOC": 0.279}, {"member": "one adsorbed C in the cell", "note": "It has one in each 101 Å². Its own record has a doubt.", "r²SCAN": 0.322, "PBEsol": 0.292, "LAK": 0.328, "PBEsol+SOC": 0.272}, {"member": "one adsorbed Cl in the cell", "note": "It has one in each 101 Å². Its own record has a doubt.", "r²SCAN": 0.32, "PBEsol": 0.315, "LAK": 0.359, "PBEsol+SOC": 0.27}, {"member": "one adsorbed Co in the cell"}, {"member": "one adsorbed F in the cell", "note": "It has one in each 101 Å². Its own record has a doubt.", "r²SCAN": 0.26, "PBEsol": 0.247, "LAK": 0.296, "PBEsol+SOC": 0.208}, {"member": "one adsorbed H in the cell", "note": "It has one in each 101 Å². Its own record has a doubt.", "r²SCAN": 0.311, "PBEsol": 0.299, "LAK": 0.343, "PBEsol+SOC": 0.261}, {"member": "one adsorbed Ir in the cell", "note": "It has one in each 101 Å². Its own record has a doubt.", "r²SCAN": 0.299, "PBEsol": 0.298, "LAK": 0.328, "PBEsol+SOC": 0.248}, {"member": "one adsorbed N in the cell", "note": "It has one in each 101 Å². Its own record has a doubt.", "r²SCAN": 0.335, "PBEsol": 0.315, "LAK": 0.354, "PBEsol+SOC": 0.315}, {"member": "one adsorbed O in the cell", "note": "It has one in each 101 Å². Its own record has a doubt.", "r²SCAN": 0.347, "PBEsol": 0.337, "LAK": 0.363, "PBEsol+SOC": 0.266}, {"member": "one adsorbed Ru in the cell"}, {"member": "one adsorbed S in the cell", "note": "It has one in each 101 Å². Its own record has a doubt.", "r²SCAN": 0.329, "PBEsol": 0.338, "LAK": 0.343, "PBEsol+SOC": 0.297}, {"member": "one adsorbed Si in the cell", "note": "It has one in each 101 Å². Its own record has a doubt.", "r²SCAN": 0.315, "PBEsol": 0.309, "LAK": 0.328, "PBEsol+SOC": 0.284}, {"member": "one adsorbed Ta in the cell", "note": "It has one in each 101 Å². Its own record has a doubt.", "r²SCAN": 0.369, "PBEsol": 0.416, "LAK": 0.381, "PBEsol+SOC": 0.387}, {"member": "one adsorbed Ti in the cell", "note": "It has one in each 101 Å². Its own record has a doubt.", "r²SCAN": 0.328, "PBEsol": 0.353, "LAK": 0.33, "PBEsol+SOC": 0.339}, {"member": "one of its outermost Al atoms missing from the cell", "note": "It has one in each 101 Å². Its own record has a doubt.", "r²SCAN": 0.362, "PBEsol": 0.374, "LAK": 0.382, "PBEsol+SOC": 0.325}, {"member": "one of its outermost Ir atoms missing from the cell", "note": "It has one in each 101 Å². Its own record has a doubt.", "r²SCAN": 0.419, "PBEsol": 0.466, "LAK": 0.394, "PBEsol+SOC": 0.382}]}]}